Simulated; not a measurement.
{"pair": "Mn–Ga", "atomic_numbers": [25, 31], "series": ["Short-range repulsion between Mn and another atom", "Short-range repulsion between Ga and another atom"], "about": "The energy of two neutral atoms as they're pushed together, over that of the separate atoms in the same method. It sets how an ion scatters and slows in plasma etching, sputtering and implantation. Each value is that of the lowest electronic state found with the nuclei at rest. A real collision can be too fast to stay in that state, and can eject electrons, and in a solid the neighbours change the last few eV.", "method": "All-electron calculations in PySCF, spin-unrestricted, with scalar relativity (spin-free X2C), Gaussian nuclei, density fitting and no spin–orbit coupling. The basis is Dyall's uncontracted all-electron triple-zeta one, to which we added even-tempered diffuse functions, and d and f functions in its gaps. It has no counterpoise correction. Of the functionals, r²SCAN is the main one, and only ωB97M-V has a term for dispersion.", "search": "At each distance r²SCAN searched the spins and the numbers of filled σ, π, δ and φ orbitals, in the like double-zeta basis, with real orbitals and the symmetry C2v. It moved one electron at a time, tried the neighbouring distances' configurations and orbitals, and tried opposite spins on the two atoms. The other methods ranked up to twelve of its configurations within 2 eV of its lowest, in that basis. Its own lowest few and each of theirs were then run in the triple-zeta basis, where each method gives its lowest. They all start from r²SCAN's orbitals, so they can miss a state that it puts higher or lacks, as where Hartree–Fock would part the two spins further, or slide into another of the same symmetry. No solution's stability was tested, so one may be a saddle point, and too high. For each free atom, up to eight within 2 eV were run in every method. A d-block atom was also run from every high-spin filling of its s and d orbitals, and of their hybrids. Under about 100 eV, Hartree–Fock then made a like search of its own for the pair, and gives the lower of its two results. MP2 and CCSD(T) weren't run on that search's states.", "correlated_methods": "CCSD(T) is unrestricted MP2 in the triple-zeta basis, plus the difference between CCSD(T) and MP2 in the double-zeta one, without its highest empty orbitals. For the pair it's the lowest over the configurations that are lowest in r²SCAN, ωB97M-V or MP2. A run with an amplitude over 0.6 has broken down, and isn't counted, for the pair or for an atom. CCSD(T) also needs the same Hartree–Fock determinant in both bases. So under 100 eV it isn't given where a jump in the difference between their MP2 correlation energies suggests otherwise, as at about 0.2% of points. MP2 and CCSD(T) correlate the outer 36 of the 56 electrons, and are given only at distances where a gap still lies between those and the rest. In MP2 tests of four heavy pairs that freeze shallow shells, that raised the repulsion by up to 4% at 20 to 110 eV, and by up to 16% at a few eV.", "formulas": "ZBL, Kr–C and Molière aren't calculations of this pair. They're the general screened Coulomb formulas that simulators of sputtering and implantation use, with the last two on Firsov's screening length, as in SDTrimSP's manual (Mutzke et al., report IPP 2019-02).", "numerical_checks": "A sample of 89 pairs was searched again, about twice as widely. Atoms with open d shells are the hardest to search, and there is one such atom in 39 of those pairs, and two in 14. Of the sample's 1845 distances, the second search was over 0.05 eV lower at 5 (at worst by 0.08 eV, for Mg–La at 2.2 Å, or 4% of its energy of 2.11 eV), and the first at 4 (at worst by 0.12 eV, for Br–Zr at 2 Å, or 7.1% of its energy of -1.67 eV). At 24 test geometries of 12 pairs, a much finer grid, exact integrals on the same density, and dropping fewer nearly dependent functions each moved r²SCAN's repulsion by at most 0.004 eV, and at most 0.7%.", "lab_check": "This sort of pair hasn't been checked against measurements, which we have only for pairs of noble gases. Pairs of noble gases missed our check against 26 curves of 14 pairs, which were fitted to the scattering of fast beams between 1954 and 1974, and mostly come from one review (Leonas, Sov. Phys. Usp. 15, 266 (1973)). At the middles of those curves, from 0.4 to 78 eV, r²SCAN's closest approach is off by a mean 5.4% (the mark was 5%, the signed mean is +3.7% and the worst 13%), CCSD(T)'s by 5.4% and the ZBL formula's by 9.7%. In its changes between pairs, of a mean 0.61 Å, r²SCAN is off by 21% (the mark was a third), with the right sign in 219 of the 222 over 0.1 Å.", "doubts": ["Some of these results are doubtful; see the notes after them."], "free_atoms_in_r²SCAN": {"Mn": {"spin": 5, "highest_filled_level_eV": -4.55}, "Ga": {"spin": 1, "highest_filled_level_eV": -3.18}}, "energies_eV": [{"distance_Å": 0.25, "r²SCAN": 8255.5, "LDA": 8236.8, "PBE0": 8251.9, "ωB97M-V": 8256.0, "Hartree–Fock": 8263.6, "MP2": 8258.3, "CCSD(T)": 8258.6, "ZBL": 8379.8, "Kr–C": 8398.5, "Molière": 8351.6}, {"distance_Å": 0.3, "r²SCAN": 5352.9, "LDA": 5336.9, "PBE0": 5350.2, "ωB97M-V": 5353.8, "Hartree–Fock": 5361.4, "MP2": 5355.3, "CCSD(T)": 5355.8, "ZBL": 5457.0, "Kr–C": 5521.4, "Molière": 5667.9}, {"distance_Å": 0.35, "r²SCAN": 3673.3, "LDA": 3659.9, "PBE0": 3671.0, "ωB97M-V": 3674.4, "Hartree–Fock": 3680.0, "MP2": 3676.0, "CCSD(T)": 3675.9, "ZBL": 3707.5, "Kr–C": 3778.8, "Molière": 4026.4}, {"distance_Å": 0.4, "r²SCAN": 2549.4, "LDA": 2538.7, "PBE0": 2547.8, "ωB97M-V": 2550.3, "Hartree–Fock": 2555.2, "MP2": 2550.9, "CCSD(T)": 2551.3, "ZBL": 2603.8, "Kr–C": 2666.3, "Molière": 2954.8}, {"distance_Å": 0.45, "r²SCAN": 1753.0, "LDA": 1744.9, "PBE0": 1751.8, "ωB97M-V": 1754.0, "Hartree–Fock": 1756.4, "MP2": 1753.8, "CCSD(T)": 1753.8, "ZBL": 1878.1, "Kr–C": 1927.9, "Molière": 2220.0}, {"distance_Å": 0.5, "r²SCAN": 1235.0, "LDA": 1228.6, "PBE0": 1234.2, "ωB97M-V": 1236.0, "Hartree–Fock": 1237.6, "MP2": 1235.4, "CCSD(T)": 1235.5, "ZBL": 1384.6, "Kr–C": 1422.4, "Molière": 1697.4}, {"distance_Å": 0.6, "r²SCAN": 662.9, "LDA": 658.4, "PBE0": 662.7, "ωB97M-V": 664.1, "Hartree–Fock": 666.0, "MP2": 663.3, "CCSD(T)": 663.6, "ZBL": 792.4, "Kr–C": 813.1, "Molière": 1029.6}, {"distance_Å": 0.7, "r²SCAN": 389.3, "LDA": 385.6, "PBE0": 389.6, "ωB97M-V": 390.6, "Hartree–Fock": 394.2, "MP2": 389.7, "CCSD(T)": 390.6, "ZBL": 477.8, "Kr–C": 489.2, "Molière": 646.0}, {"distance_Å": 0.8, "r²SCAN": 240.6, "LDA": 237.0, "PBE0": 241.4, "ωB97M-V": 242.2, "Hartree–Fock": 248.3, "MP2": 240.9, "CCSD(T)": 242.7, "ZBL": 299.4, "Kr–C": 306.0, "Molière": 414.6}, {"distance_Å": 0.9, "r²SCAN": 150.2, "LDA": 146.5, "PBE0": 151.3, "ωB97M-V": 151.8, "Hartree–Fock": 160.2, "MP2": 148.9, "CCSD(T)": 152.3, "ZBL": 193.3, "Kr–C": 197.2, "Molière": 270.6}, {"distance_Å": 1.0, "r²SCAN": 94.18, "LDA": 90.67, "PBE0": 95.32, "ωB97M-V": 95.68, "Hartree–Fock": 103.1, "MP2": 92.02, "CCSD(T)": 95.96, "ZBL": 127.9, "Kr–C": 130.0, "Molière": 178.9}, {"distance_Å": 1.1, "r²SCAN": 60.0, "LDA": 56.83, "PBE0": 61.21, "ωB97M-V": 61.42, "Hartree–Fock": 67.95, "MP2": 57.83, "CCSD(T)": 61.6, "ZBL": 86.39, "Kr–C": 87.18, "Molière": 119.5}, {"distance_Å": 1.2, "r²SCAN": 38.4, "LDA": 35.99, "PBE0": 39.73, "ωB97M-V": 40.09, "Hartree–Fock": 44.3, "MP2": 37.23, "CCSD(T)": 40.47, "ZBL": 59.42, "Kr–C": 59.29, "Molière": 80.44}, {"distance_Å": 1.3, "r²SCAN": 24.18, "LDA": 22.53, "PBE0": 25.27, "ωB97M-V": 25.85, "Hartree–Fock": 29.44, "MP2": 23.56, "CCSD(T)": 26.03, "ZBL": 41.54, "Kr–C": 40.76, "Molière": 54.55}, {"distance_Å": 1.4, "r²SCAN": 15.1, "LDA": 13.62, "PBE0": 16.16, "ωB97M-V": 16.74, "Hartree–Fock": 20.01, "MP2": 17.29, "CCSD(T)": 16.89, "ZBL": 29.47, "Kr–C": 28.27, "Molière": 37.21}, {"distance_Å": 1.5, "r²SCAN": 9.299, "LDA": 7.938, "PBE0": 10.32, "ωB97M-V": 10.9, "Hartree–Fock": 13.85, "MP2": 11.55, "CCSD(T)": 11.03, "ZBL": 21.2, "Kr–C": 19.74, "Molière": 25.52}, {"distance_Å": 1.6, "r²SCAN": 5.538, "LDA": 4.279, "PBE0": 6.514, "ωB97M-V": 7.106, "Hartree–Fock": 9.722, "MP2": 7.783, "CCSD(T)": 7.216, "ZBL": 15.45, "Kr–C": 13.86, "Molière": 17.57}, {"distance_Å": 1.8, "r²SCAN": 1.518, "LDA": 0.456, "PBE0": 2.398, "ωB97M-V": 3.021, "Hartree–Fock": 4.945, "MP2": 3.637, "CCSD(T)": 3.098, "ZBL": 8.483, "Kr–C": 6.934, "Molière": 8.431}, {"distance_Å": 2.0, "r²SCAN": -0.077, "LDA": -0.947, "PBE0": 0.705, "ωB97M-V": 1.296, "Hartree–Fock": 2.447, "MP2": 1.834, "CCSD(T)": 1.417, "ZBL": 4.844, "Kr–C": 3.518, "Molière": 4.095}, {"distance_Å": 2.2, "r²SCAN": -0.647, "LDA": -1.468, "PBE0": -0.19, "ωB97M-V": 0.231, "Hartree–Fock": 1.175, "MP2": 0.632, "CCSD(T)": 0.317, "ZBL": 2.855, "Kr–C": 1.805, "Molière": 2.009}], "closest_approach": {"about": "The turning point of a head-on collision with that energy in the centre-of-mass frame, by interpolating each method's energies.", "values": [{"energy_eV": 1, "distance_Å": {"r²SCAN": 1.847, "LDA": 1.755, "PBE0": 1.956, "ωB97M-V": 2.041, "MP2": 2.123, "CCSD(T)": 2.059, "ZBL": 2.626, "Kr–C": 2.379, "Molière": 2.398}, "formulas'_errors_in_%_of_r²SCAN's_distance": {"ZBL": 42.2, "Kr–C": 28.8, "Molière": 29.9}, "of_the_methods_but_Hartree–Fock": {"spread_in_%_of_r²SCAN's_distance": 19.9, "against_ZBL": "all stop the atoms closer together"}}, {"energy_eV": 3, "distance_Å": {"r²SCAN": 1.704, "LDA": 1.649, "PBE0": 1.757, "ωB97M-V": 1.802, "Hartree–Fock": 1.943, "MP2": 1.857, "CCSD(T)": 1.808, "ZBL": 2.181, "Kr–C": 2.047, "Molière": 2.087}, "formulas'_errors_in_%_of_r²SCAN's_distance": {"ZBL": 28.0, "Kr–C": 20.2, "Molière": 22.5}, "of_the_methods_but_Hartree–Fock": {"spread_in_%_of_r²SCAN's_distance": 12.3, "against_ZBL": "all stop the atoms closer together"}}, {"energy_eV": 10, "distance_Å": {"r²SCAN": 1.485, "LDA": 1.458, "PBE0": 1.507, "ωB97M-V": 1.52, "Hartree–Fock": 1.592, "MP2": 1.536, "CCSD(T)": 1.523, "ZBL": 1.744, "Kr–C": 1.694, "Molière": 1.753}, "formulas'_errors_in_%_of_r²SCAN's_distance": {"ZBL": 17.4, "Kr–C": 14.0, "Molière": 18.0}, "of_the_methods_but_Hartree–Fock": {"spread_in_%_of_r²SCAN's_distance": 5.2, "against_ZBL": "all stop the atoms closer together"}}, {"energy_eV": 30, "distance_Å": {"r²SCAN": 1.254, "LDA": 1.239, "PBE0": 1.262, "ωB97M-V": 1.266, "Hartree–Fock": 1.295, "MP2": 1.245, "CCSD(T)": 1.268, "ZBL": 1.395, "Kr–C": 1.384, "Molière": 1.457}, "formulas'_errors_in_%_of_r²SCAN's_distance": {"ZBL": 11.3, "Kr–C": 10.4, "Molière": 16.2}, "of_the_methods_but_Hartree–Fock": {"spread_in_%_of_r²SCAN's_distance": 2.3, "against_ZBL": "all stop the atoms closer together"}}, {"energy_eV": 100, "distance_Å": {"r²SCAN": 0.987, "LDA": 0.979, "PBE0": 0.989, "ωB97M-V": 0.99, "Hartree–Fock": 1.007, "MP2": 0.982, "CCSD(T)": 0.991, "ZBL": 1.062, "Kr–C": 1.065, "Molière": 1.145}, "formulas'_errors_in_%_of_r²SCAN's_distance": {"ZBL": 7.6, "Kr–C": 7.9, "Molière": 16.0}, "of_the_methods_but_Hartree–Fock": {"spread_in_%_of_r²SCAN's_distance": 1.2, "against_ZBL": "all stop the atoms closer together"}}, {"energy_eV": 300, "distance_Å": {"r²SCAN": 0.753, "LDA": 0.751, "PBE0": 0.754, "ωB97M-V": 0.754, "Hartree–Fock": 0.758, "MP2": 0.754, "CCSD(T)": 0.755, "ZBL": 0.8, "Kr–C": 0.804, "Molière": 0.876}, "formulas'_errors_in_%_of_r²SCAN's_distance": {"ZBL": 6.1, "Kr–C": 6.8, "Molière": 16.2}, "of_the_methods_but_Hartree–Fock": {"spread_in_%_of_r²SCAN's_distance": 0.5, "against_ZBL": "all stop the atoms closer together"}}, {"energy_eV": 1000, "distance_Å": {"r²SCAN": 0.532, "LDA": 0.531, "PBE0": 0.532, "ωB97M-V": 0.532, "Hartree–Fock": 0.533, "MP2": 0.532, "CCSD(T)": 0.532, "ZBL": 0.557, "Kr–C": 0.562, "Molière": 0.606}, "formulas'_errors_in_%_of_r²SCAN's_distance": {"ZBL": 4.7, "Kr–C": 5.6, "Molière": 13.9}, "of_the_methods_but_Hartree–Fock": {"spread_in_%_of_r²SCAN's_distance": 0.2, "against_ZBL": "all stop the atoms closer together"}}, {"energy_eV": 3000, "distance_Å": {"r²SCAN": 0.3777, "LDA": 0.3772, "PBE0": 0.3776, "ωB97M-V": 0.3778, "Hartree–Fock": 0.378, "MP2": 0.3778, "CCSD(T)": 0.3778, "ZBL": 0.3795, "Kr–C": 0.3827, "Molière": 0.3974}, "formulas'_errors_in_%_of_r²SCAN's_distance": {"ZBL": 0.5, "Kr–C": 1.3, "Molière": 5.2}, "of_the_methods_but_Hartree–Fock": {"spread_in_%_of_r²SCAN's_distance": 0.2, "against_ZBL": "all stop the atoms closer together"}}]}, "momentum_transfer_cross_section": {"about": "The classical scattering integral of 1 − cos θ over the impact area, at that energy in the centre-of-mass frame, by our own quadrature. A calculated curve counts only where it's positive, so the pair's attraction is left out. The nuclear stopping is the energy that the moving atom loses to one at rest, integrated over the impact area, and so is that area times half its loss in a head-on collision. It's for the elements' mean masses, and leaves out electronic stopping.", "values": [{"energy_eV": 100, "area_Å²": {"r²SCAN": 3.58, "LDA": 3.52, "PBE0": 3.6, "ωB97M-V": 3.6, "CCSD(T)": 3.61, "ZBL": 4.19, "Kr–C": 4.2, "Molière": 4.79}, "formulas'_errors_in_%_of_r²SCAN's_area": {"ZBL": 16.9, "Kr–C": 17.3, "Molière": 33.6}, "nuclear_stopping": {"Mn on Ga": {"energy_in_the_laboratory_eV": 179, "eV_Å²": {"r²SCAN": 316.0, "ZBL": 369.0}}, "Ga on Mn": {"energy_in_the_laboratory_eV": 227, "eV_Å²": {"r²SCAN": 401.0, "ZBL": 469.0}}}}, {"energy_eV": 300, "area_Å²": {"r²SCAN": 2.17, "LDA": 2.15, "PBE0": 2.18, "ωB97M-V": 2.18, "CCSD(T)": 2.18, "ZBL": 2.45, "Kr–C": 2.48, "Molière": 2.91}, "formulas'_errors_in_%_of_r²SCAN's_area": {"ZBL": 12.6, "Kr–C": 14.0, "Molière": 34.1}, "nuclear_stopping": {"Mn on Ga": {"energy_in_the_laboratory_eV": 536, "eV_Å²": {"r²SCAN": 575.0, "ZBL": 647.0}}, "Ga on Mn": {"energy_in_the_laboratory_eV": 681, "eV_Å²": {"r²SCAN": 729.0, "ZBL": 821.0}}}}, {"energy_eV": 1000, "area_Å²": {"r²SCAN": 1.12, "LDA": 1.11, "PBE0": 1.12, "ωB97M-V": 1.12, "CCSD(T)": 1.12, "ZBL": 1.24, "Kr–C": 1.26, "Molière": 1.49}, "formulas'_errors_in_%_of_r²SCAN's_area": {"ZBL": 11.2, "Kr–C": 13.0, "Molière": 33.6}, "nuclear_stopping": {"Mn on Ga": {"energy_in_the_laboratory_eV": 1788, "eV_Å²": {"r²SCAN": 983.0, "ZBL": 1090.0}}, "Ga on Mn": {"energy_in_the_laboratory_eV": 2269, "eV_Å²": {"r²SCAN": 1250.0, "ZBL": 1390.0}}}}, {"energy_eV": 3000, "area_Å²": {"r²SCAN": 0.578, "LDA": 0.576, "PBE0": 0.577, "ωB97M-V": 0.578, "CCSD(T)": 0.578, "ZBL": 0.605, "Kr–C": 0.616, "Molière": 0.694}, "formulas'_errors_in_%_of_r²SCAN's_area": {"ZBL": 4.7, "Kr–C": 6.6, "Molière": 20.1}, "nuclear_stopping": {"Mn on Ga": {"energy_in_the_laboratory_eV": 5364, "eV_Å²": {"r²SCAN": 1530.0, "ZBL": 1600.0}}, "Ga on Mn": {"energy_in_the_laboratory_eV": 6807, "eV_Å²": {"r²SCAN": 1940.0, "ZBL": 2030.0}}}}]}, "electronic_states": {"about": "In r²SCAN. The screening is the energy as a share of the bare nuclei's repulsion. The spin is the excess of electrons with one spin over those with the other, or 2S. Where S² is well over S(S + 1), the determinant mixes several spin states, and its spin needn't be the true ground state's. Other methods' spins are given where their lowest configuration's differs. A dipole is positive if the second atom's end is. The next configuration's energy is over the lowest's, and is given only where one that was run lies within 1 eV. It has to differ in its numbers of σ, π, δ or φ electrons, or of doubly filled orbitals.", "values": [{"distance_Å": 0.25, "screening": 0.185, "electrons": "24 σ, 24 π, 8 δ", "spin": 0, "S²": 0.0, "highest_filled_level_eV": -6.4, "dipole_D": 0.99, "starts_tried": 7}, {"distance_Å": 0.3, "screening": 0.144, "electrons": "24 σ, 24 π, 8 δ", "spin": 0, "S²": 0.0, "highest_filled_level_eV": -5.43, "dipole_D": -1.93, "starts_tried": 6}, {"distance_Å": 0.35, "screening": 0.115, "electrons": "24 σ, 24 π, 8 δ", "spin": 0, "S²": 0.0, "highest_filled_level_eV": -5.52, "dipole_D": -1.89, "starts_tried": 6}, {"distance_Å": 0.4, "screening": 0.0914, "electrons": "24 σ, 24 π, 8 δ", "spin": 0, "S²": 0.0, "highest_filled_level_eV": -4.5, "dipole_D": -2.58, "spin_in_other_methods": {"Hartree–Fock": 2}, "starts_tried": 11}, {"distance_Å": 0.45, "screening": 0.0707, "electrons": "24 σ, 24 π, 8 δ", "spin": 0, "S²": 0.0, "highest_filled_level_eV": -5.41, "dipole_D": -3.17, "starts_tried": 11}, {"distance_Å": 0.5, "screening": 0.0553, "electrons": "24 σ, 24 π, 8 δ", "spin": 0, "S²": 0.0, "highest_filled_level_eV": -5.13, "dipole_D": -3.71, "next_configuration_eV": 0.78, "starts_tried": 7}, {"distance_Å": 0.6, "screening": 0.0356, "electrons": "24 σ, 24 π, 8 δ", "spin": 0, "S²": 0.0, "highest_filled_level_eV": -4.96, "dipole_D": -4.44, "next_configuration_eV": 0.64, "starts_tried": 7}, {"distance_Å": 0.7, "screening": 0.0244, "electrons": "24 σ, 24 π, 8 δ", "spin": 0, "S²": 0.0, "highest_filled_level_eV": -4.86, "dipole_D": -5.14, "spin_in_other_methods": {"Hartree–Fock": 2}, "next_configuration_eV": 0.55, "starts_tried": 7}, {"distance_Å": 0.8, "screening": 0.0172, "electrons": "24 σ, 24 π, 8 δ", "spin": 0, "S²": 0.0, "highest_filled_level_eV": -4.53, "dipole_D": -5.67, "spin_in_other_methods": {"Hartree–Fock": 2}, "next_configuration_eV": 0.71, "starts_tried": 12}, {"distance_Å": 0.9, "screening": 0.0121, "electrons": "24 σ, 24 π, 8 δ", "spin": 0, "S²": 0.0, "highest_filled_level_eV": -4.36, "dipole_D": -5.2, "spin_in_other_methods": {"Hartree–Fock": 2}, "starts_tried": 15}, {"distance_Å": 1.0, "screening": 0.00844, "electrons": "24 σ, 24 π, 8 δ", "spin": 0, "S²": 0.0, "highest_filled_level_eV": -4.21, "dipole_D": -4.43, "starts_tried": 16}, {"distance_Å": 1.1, "screening": 0.00591, "electrons": "25 σ, 24 π, 7 δ", "spin": 2, "S²": 2.07, "highest_filled_level_eV": -4.12, "dipole_D": -1.11, "spin_in_other_methods": {"LDA": 0, "PBE0": 0, "ωB97M-V": 0, "MP2": 0, "CCSD(T)": 0}, "next_configuration_eV": 0.11, "starts_tried": 20}, {"distance_Å": 1.2, "screening": 0.00413, "electrons": "25 σ, 24 π, 7 δ", "spin": 2, "S²": 2.08, "highest_filled_level_eV": -3.72, "dipole_D": -2.55, "spin_in_other_methods": {"Hartree–Fock": 4, "MP2": 0}, "next_configuration_eV": 0.23, "starts_tried": 22}, {"distance_Å": 1.3, "screening": 0.00282, "electrons": "26 σ, 24 π, 6 δ", "spin": 4, "S²": 6.19, "highest_filled_level_eV": -4.07, "dipole_D": -0.24, "spin_in_other_methods": {"MP2": 0}, "next_configuration_eV": 0.69, "starts_tried": 18}, {"distance_Å": 1.4, "screening": 0.00189, "electrons": "26 σ, 24 π, 6 δ", "spin": 4, "S²": 6.21, "highest_filled_level_eV": -4.18, "dipole_D": -0.38, "starts_tried": 18}, {"distance_Å": 1.5, "screening": 0.00125, "electrons": "26 σ, 24 π, 6 δ", "spin": 4, "S²": 6.26, "highest_filled_level_eV": -4.31, "dipole_D": -0.54, "starts_tried": 18}, {"distance_Å": 1.6, "screening": 0.000794, "electrons": "26 σ, 24 π, 6 δ", "spin": 4, "S²": 6.35, "highest_filled_level_eV": -4.45, "dipole_D": -0.71, "starts_tried": 18}, {"distance_Å": 1.8, "screening": 0.000245, "electrons": "26 σ, 24 π, 6 δ", "spin": 4, "S²": 6.59, "highest_filled_level_eV": -4.4, "dipole_D": -1.01, "next_configuration_eV": 0.95, "starts_tried": 17}, {"distance_Å": 2.0, "screening": -1.38e-05, "electrons": "26 σ, 24 π, 6 δ", "spin": 4, "S²": 6.85, "highest_filled_level_eV": -4.07, "dipole_D": -1.3, "spin_in_other_methods": {"Hartree–Fock": 8}, "next_configuration_eV": 0.46, "starts_tried": 18}, {"distance_Å": 2.2, "screening": -0.000128, "electrons": "27 σ, 23 π, 6 δ", "spin": 4, "S²": 6.67, "highest_filled_level_eV": -4.15, "dipole_D": -1.46, "next_configuration_eV": 0.08, "starts_tried": 21}]}, "convergence_with_the_basis": [{"distance_Å": 0.4, "r²SCAN_eV": {"double_zeta": 2588.1, "triple_zeta": 2549.4, "quadruple_zeta": 2546.8}, "triple_over_quadruple_in_%": 0.1}, {"distance_Å": 0.8, "r²SCAN_eV": {"double_zeta": 244.7, "triple_zeta": 240.6, "quadruple_zeta": 240.1}, "triple_over_quadruple_in_%": 0.2}, {"distance_Å": 1.3, "r²SCAN_eV": {"double_zeta": 24.31, "triple_zeta": 24.18, "quadruple_zeta": 24.12}, "triple_over_quadruple_in_%": 0.2}, {"distance_Å": 1.6, "r²SCAN_eV": {"double_zeta": 5.576, "triple_zeta": 5.538, "quadruple_zeta": 5.512}, "triple_over_quadruple_in_%": 0.5}], "against_VASP": {"about": "How close VASP's PAW files can come. These are other runs than those above: r²SCAN without spin and with Fermi smearing of 0.3 eV, for the pair and its atoms, so that both codes treat spin and occupations alike. The values are free energies. VASP had its PBE-made files, a cubic box of 11 Å and the stated cutoff. Its error is against PySCF with all electrons, and includes those of its frozen cores, its overlapping spheres, its cutoff and its box, and that of PySCF's basis. The box's reached 3.5% in tests with Cs, at 3 eV. VASP's error is given as a percentage only where the all-electron repulsion is over 3 eV. A null is a run that didn't converge or finish, as VASP's may not where its spheres overlap far.", "values": [{"distance_Å": 0.9, "all_electrons_eV": 145.6, "VASP_eV": {"Mn and Ga at 400 eV": 51.0, "Mn_pv and Ga_d at 400 eV": 118.9, "Mn_sv_GW and Ga_sv_GW at 900 eV": 184.9}, "error_in_%": {"Mn and Ga at 400 eV": -65.0, "Mn_pv and Ga_d at 400 eV": -18.4, "Mn_sv_GW and Ga_sv_GW at 900 eV": 27.0}}, {"distance_Å": 1.0, "all_electrons_eV": 89.62, "VASP_eV": {"Mn and Ga at 400 eV": 32.83, "Mn_pv and Ga_d at 400 eV": 65.63, "Mn_sv_GW and Ga_sv_GW at 900 eV": 101.8}, "error_in_%": {"Mn and Ga at 400 eV": -63.4, "Mn_pv and Ga_d at 400 eV": -26.8, "Mn_sv_GW and Ga_sv_GW at 900 eV": 13.6}}, {"distance_Å": 1.1, "all_electrons_eV": 55.34, "VASP_eV": {"Mn and Ga at 400 eV": 21.18, "Mn_pv and Ga_d at 400 eV": 37.75, "Mn_sv_GW and Ga_sv_GW at 900 eV": 58.31}, "error_in_%": {"Mn and Ga at 400 eV": -61.7, "Mn_pv and Ga_d at 400 eV": -31.8, "Mn_sv_GW and Ga_sv_GW at 900 eV": 5.4}}, {"distance_Å": 1.2, "all_electrons_eV": 34.36, "VASP_eV": {"Mn and Ga at 400 eV": 13.48, "Mn_pv and Ga_d at 400 eV": 23.3, "Mn_sv_GW and Ga_sv_GW at 900 eV": 34.75}, "error_in_%": {"Mn and Ga at 400 eV": -60.8, "Mn_pv and Ga_d at 400 eV": -32.2, "Mn_sv_GW and Ga_sv_GW at 900 eV": 1.1}}, {"distance_Å": 1.3, "all_electrons_eV": 21.13, "VASP_eV": {"Mn and Ga at 400 eV": 8.498, "Mn_pv and Ga_d at 400 eV": 15.35, "Mn_sv_GW and Ga_sv_GW at 900 eV": 21.06}, "error_in_%": {"Mn and Ga at 400 eV": -59.8, "Mn_pv and Ga_d at 400 eV": -27.3, "Mn_sv_GW and Ga_sv_GW at 900 eV": -0.3}}, {"distance_Å": 1.4, "all_electrons_eV": 12.59, "VASP_eV": {"Mn and Ga at 400 eV": 5.285, "Mn_pv and Ga_d at 400 eV": 10.31, "Mn_sv_GW and Ga_sv_GW at 900 eV": 12.58}, "error_in_%": {"Mn and Ga at 400 eV": -58.0, "Mn_pv and Ga_d at 400 eV": -18.1, "Mn_sv_GW and Ga_sv_GW at 900 eV": -0.1}}, {"distance_Å": 1.5, "all_electrons_eV": 7.048, "VASP_eV": {"Mn and Ga at 400 eV": 3.09, "Mn_pv and Ga_d at 400 eV": 6.606, "Mn_sv_GW and Ga_sv_GW at 900 eV": 7.103}, "error_in_%": {"Mn and Ga at 400 eV": -56.2, "Mn_pv and Ga_d at 400 eV": -6.3, "Mn_sv_GW and Ga_sv_GW at 900 eV": 0.8}}, {"distance_Å": 1.6, "all_electrons_eV": 3.457, "VASP_eV": {"Mn and Ga at 400 eV": 1.461, "Mn_pv and Ga_d at 400 eV": 3.684, "Mn_sv_GW and Ga_sv_GW at 900 eV": 3.514}, "error_in_%": {"Mn and Ga at 400 eV": -57.7, "Mn_pv and Ga_d at 400 eV": 6.6, "Mn_sv_GW and Ga_sv_GW at 900 eV": 1.6}}, {"distance_Å": 1.8, "all_electrons_eV": -0.322, "VASP_eV": {"Mn and Ga at 400 eV": -0.771, "Mn_pv and Ga_d at 400 eV": -0.126, "Mn_sv_GW and Ga_sv_GW at 900 eV": -0.299}}, {"distance_Å": 2.0, "all_electrons_eV": -1.774, "VASP_eV": {"Mn and Ga at 400 eV": -1.895, "Mn_pv and Ga_d at 400 eV": -1.715, "Mn_sv_GW and Ga_sv_GW at 900 eV": -1.758}}, {"distance_Å": 2.2, "all_electrons_eV": -2.223, "VASP_eV": {"Mn and Ga at 400 eV": -2.259, "Mn_pv and Ga_d at 400 eV": -2.194, "Mn_sv_GW and Ga_sv_GW at 900 eV": -2.21}}]}, "notes_on_the_results": {"doubts": ["At 1.2 Å a coupled-cluster amplitude is over 0.25, so one determinant describes the pair poorly, and MP2 and CCSD(T) are less sure there."]}, "run_times": ["a free atom's levels in PySCF, in r²SCAN and then Hartree–Fock, to choose its frozen core, 2 runs (1 atoms): 3 to 7 s each on 16 vCPUs (AMD EPYC).", "all-electron runs of a free atom in PySCF: a search of its configurations in r²SCAN, and then LDA, PBE0, ωB97M-V, Hartree–Fock, MP2 and CCSD(T), 2 runs (1 atoms): 21 to 37 s each on 16 vCPUs (AMD EPYC).", "all-electron runs of the pair at each distance in PySCF: a search of its configurations in r²SCAN, and then LDA, PBE0, ωB97M-V, Hartree–Fock, MP2 and CCSD(T) (2 atoms): 2,863 s on 32 vCPUs (AMD EPYC).", "a search of the pair's configurations, in all-electron Hartree–Fock in PySCF (2 atoms): 2,117 s on 16 vCPUs (AMD EPYC).", "all-electron runs of a free atom in PySCF, from each high-spin filling of its s and d orbitals: r²SCAN, LDA, PBE0, ωB97M-V, Hartree–Fock, MP2 and CCSD(T) (1 atoms): 79 s on 16 vCPUs (Intel Xeon).", "all-electron r²SCAN single points without spin in PySCF, of the pair and its atoms (2 atoms): 198 s on 16 vCPUs (Intel Xeon)."]}